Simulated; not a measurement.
{"fragment": "SiH3SiH2SiH2", "formula": "Si3H7", "covered_by": "(EtCp)*, 3 in the cell, or 1.9 a nm²", "abbreviations": {"EtCp": "ethylcyclopentadienyl, C7H9"}, "face": "CoSi(100)", "about": "Part of a network of reactions for the thermal atomic layer deposition of CoSi on itself. The slab was cut from the crystal at rev-vdW-DF2's lattice (a = 4.419 Å), and is 7.5 Å thick, with its lowest 50% of atoms held and Co and Si outermost. In rev-vdW-DF2 it had the lowest surface energy, by only 1 to 3%, of 29 endings of 6 low-index faces that aren't polar, each in its smallest cell, at chemical potentials midway between those of the film's equilibria with its two neighbouring solids. In rev-vdW-DF2's tests of this slab with Cl, CO and an adatom, a finer k-mesh than the energies' moved an energy of adsorption by up to 0.008 eV (0.5%), a wider cell (where the site was the same) by 0.005 eV (0.3%), and more held layers by 0.01 eV (0.7%), where the percentages are of those energies' mean size. The clean slab has no moment in rev-vdW-DF2, but r²SCAN+rVV10 has a magnetic state that is 20 meV an atom lower, which isn't used.", "method": "Plane-wave PAW DFT in our DFT code. rev-vdW-DF2 made the structures and vibrations, from starts that learned potentials proposed, and r²SCAN+rVV10, optB88-vdW and RPBE are single points on those structures. optB88-vdW is close kin to rev-vdW-DF2, so their agreement shows little. RPBE has no dispersion, so it binds large fragments too weakly, to the slab and to each other. A star marks what is adsorbed. Energies are electronic, with no zero-point energy unless they say so. PET-MAD ran with D3 dispersion. The slab is Co64Si64, with its lowest 64 atoms held, in a cell of 1.56 nm² by 25 Å, with a dipole correction. Its k-mesh is 2×2 shifted for structures and 2×2 shifted for energies, which are extrapolated from a Gaussian smearing of 0.2 eV. Each energy had a search for lower electronic states. rev-vdW-DF2's also tested for a magnet, and the other methods have spin only where it found one. In a bond or a structure the slab's atoms are marked (s) and the layer's (l), and z is from the slab's highest atom under the layer alone. Atoms count as bonded within 1.22 times the sum of their covalent radii plus 0.1 Å, and hollows of different stacking aren't told apart. Wavenumbers are with the slab held still, so by the reduced mass the stretch of a bond to one of its atoms is too low, by up to about half where that atom is much the lighter. The layer is held still too, so the stretch of a heavy atom's bond to one of its light atoms can be several times too low. The layer's copies are spectators, and whatever the equation names is added to them. Every structure has that same count, which stay whole on the slab but are arranged anew, and its energy is taken against the layer alone, as its own search arranged it, which needn't be the lowest way. What is added can squeeze the spectators into the rest of a small cell, which can cost more than on a wide face at this coverage. Only a metal atom that is added, bare or in a complex, may bond to spectators, and not if one of its ligands is their like. Any other bond to one counts as another species, and so as another step. Whether such a layer would form, or last at a process's temperature, isn't tested here.", "the_layer_alone_in_rev-vdW-DF2": {"copies_by_their_bonds": {"C to 1 Co (×2); C to 1 Si": 3}}, "known_errors": ["Against 9 binding energies of H, O and small molecules on Ru, Rh and Ir, derived from measurements, the mean absolute error was 0.33 eV (29% of the mean size) in rev-vdW-DF2, 0.49 (43%) in r²SCAN+rVV10, 0.33 (29%) in optB88-vdW and 0.29 (25%) in RPBE. In rev-vdW-DF2, all of them were too strong. RPBE's error is mostly that of NH₃ and two alkanes, which it binds too weakly or not at all. In rev-vdW-DF2, 7 differences between them of over 0.2 eV (0.61 on average) were 25% off, and 100% had the right sign. So rev-vdW-DF2 missed our pass mark (0.2 eV and 25%, with differences under 50% off and 85% right in sign). Trends between faces are barely tested. No measured case had a halogen, a precursor or a large ligand, or was on Mo or a compound.", "That check is of clean faces. Among spectators only two values were checked, water's binding among O on Ru and CO's barrier to burning among O on Rh (with 0.44 of a layer, against the measured 0.5), and the mean absolute error was 0.18 eV (20% of the mean size) in rev-vdW-DF2, 0.33 (37%) in r²SCAN+rVV10, 0.18 (21%) in optB88-vdW and 0.27 (30%) in RPBE. These are too few for a pass.", "A lower arrangement may exist. A fragment that is no step's reactant has seldom had such a start.", "Of 161 random states and tops on covered faces, a search twice as long from another seed found one lower by over 0.1 eV for 29 (18%), by 1.12 eV at most, and only a higher one for 25. It found one for 1 of the 2 that had none.", "In 14 random cases with no spin in the narrower cells, VASP's r²SCAN+rVV10 gave the saddles' heights over their two ends within 0.008 eV of this program's on average (1.0% of their mean size), and 0.04 eV at worst."], "search": "The learned potential PET-MAD relaxed 72 starts, and then 32 changes to the lowest. Some were set aside, as it broke up (17 starts); it bonded to a spectator (7 starts). Another learned potential relaxed the lowest again. DFT relaxed 4 of the proposed structures.", "reaction": "3 SiH4(g) → SiH3SiH2SiH2* + 2.5 H2(g)", "its_energy_eV": {"covered": {"rev-vdW-DF2": -3.09, "r²SCAN+rVV10": -3.57, "optB88-vdW": -2.71, "RPBE": -1.48, "range": "2.09 eV, 77% of their mean size (0.86 eV without RPBE)", "signs": "agree"}, "clean": {"rev-vdW-DF2": -3.41, "r²SCAN+rVV10": -3.95, "optB88-vdW": -2.95, "RPBE": -2.03}}, "rise_from_the_clean_face_eV": {"rev-vdW-DF2": 0.31, "r²SCAN+rVV10": 0.38, "optB88-vdW": 0.24, "RPBE": 0.55, "range": "0.31 eV, 84% of their mean size (0.14 eV without RPBE)", "signs": "agree"}, "in_rev-vdW-DF2": {"bonded": "Si to 2 Co and 2 Si; H to 1 Co (×3); Si to 1 Co and 1 Si (×2)", "bonded_on_the_clean_face": "Si to 2 Co and 2 Si; H to 1 Co (×3); Si to 1 Co and 1 Si (×2)", "bonds_to_the_slab_Å": {"Si1–Co(s)": [2.25, 2.37], "Si1–Si(s)": [2.74, 2.76], "H3–Co(s)": [1.56], "Si4–Co(s)": [2.25], "Si4–Si(s)": [2.47], "H6–Co(s)": [1.53], "Si7–Co(s)": [2.28], "Si7–Si(s)": [2.43], "H8–Co(s)": [1.55]}, "own_bonds_Å": {"Si1–H2": 1.5, "Si1–H3": 1.73, "Si1–Si4": 2.36, "Si4–H5": 1.51, "Si4–H6": 1.88, "Si4–Si7": 2.65, "Si7–H8": 1.77, "Si7–H9": 1.5, "Si7–H10": 1.5}, "bader_charge_e": -0.01, "bader_charges_e": {"Si1": 1.18, "Si4": 0.86, "Si7": 1.57}, "work_function_eV": {"the_layer_alone": 4.06, "with_it": 4.15}, "wavenumbers_cm-1": "134 167 183 219 246 290 309 320 397 407 428 461 488 507 580 622 643 685 709 765 894 947 1026 1727 1735 1828 2045 2095 2102 2112", "to_the_nearest_spectators_Å": ["H2–H(l) 1.90", "Si4–H(l) 2.78", "Si1–H(l) 2.94"], "structure_Å": "Si1 0.00 0.00 1.32; H2 -0.97 0.05 2.46; H3 0.25 -1.70 1.41; Si4 1.97 1.20 1.81; H5 2.38 1.37 3.25; H6 3.72 1.67 1.34; Si7 0.73 3.55 1.94; H8 0.06 5.09 1.40; H9 1.95 4.10 2.63; H10 -0.28 3.21 2.99; Co(s) -0.50 0.77 -0.86; Si(s) 1.65 -0.23 -0.88; Si(s) -2.15 -0.85 -0.16; Co(s) 0.07 -1.71 -0.14; Si(s) 1.07 2.39 -0.16; Co(s) 3.23 1.29 -0.05; Co(s) 0.10 4.50 -0.03; H(l) -1.94 1.69 2.46; H(l) 3.74 -0.61 2.95; H(l) -1.23 -2.27 2.73"}, "notes": ["Some of the clean face's values are from a cell of another width."], "doubts": ["Some of these results are doubtful; see the notes after them."], "notes_on_the_results": {"doubts": ["In rev-vdW-DF2 1 of 3 starts of SiH3SiH2SiH2* on the clean face didn't stay as they were. The lowest of those became SiH3SiHSiH2* + H*, 0.14 eV above the given state, which may be short-lived."]}, "run_times": ["a search for a fragment's layers with the learned potential PET-MAD (288 atoms): 15,707 s on 16 vCPUs (AMD EPYC).", "anneals by molecular dynamics, and relaxations with a learned potential, and not DFT (176 atoms): 137 s on one shared H100.", "relaxations with a learned potential, and not DFT, 2 runs (176 to 186 atoms): 2 to 5 s each on one shared H100.", "rev-vdW-DF2 relaxation of a slab in our DFT code, 8 runs (176 to 186 atoms): 237 to 1,413 s each on 16 vCPUs (AMD EPYC, Intel Xeon).", "rev-vdW-DF2 single point on a slab in our DFT code, with a search for lower electronic states, 4 runs (176 to 186 atoms): 99 to 3,667 s each on 16 vCPUs (AMD EPYC, Intel Xeon).", "a search for a fragment's poses with the learned potential PET-MAD (138 atoms): 990 s on 16 vCPUs (AMD EPYC).", "a search for a fragment's poses among spectators with the learned potential PET-MAD (186 atoms): 1,479 s on 16 vCPUs (Intel Xeon).", "r²SCAN+rVV10 single point on a slab in our DFT code, with a search for lower electronic states, 2 runs (176 to 186 atoms): 273 to 553 s each on 16 vCPUs (AMD EPYC, Intel Xeon).", "optB88-vdW single point on a slab in our DFT code, with a search for lower electronic states, 2 runs (176 to 186 atoms): 111 to 113 s each on 16 vCPUs (Intel Xeon).", "RPBE single point on a slab in our DFT code, with a search for lower electronic states, 2 runs (176 to 186 atoms): 51 to 75 s each on 16 vCPUs (AMD EPYC, Intel Xeon).", "rev-vdW-DF2 force constants of an adsorbate by finite differences in our DFT code, 2 runs (186 atoms): 647 to 765 s each on 16 vCPUs (AMD EPYC)."]}